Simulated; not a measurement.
{"formula": "C19H15NO3S", "space_group": "P-1", "property": "orbital make-up of the electronic states", "method": {"name": "r²SCAN+rVV10, with Löwdin's projections of the states", "program": "our DFT code", "known_error": "In our tests on 61 crystals, our DFT code and VASP agreed within 0.05 eV on a centre and 1 point on a share nine times in ten, but another choice of orbitals often changes a share by 10 to 60% of itself, and typically moves a centre by 0.1 eV, or by 0.3 for an early metal's d and 0.7 for a metal's p."}, "notes": ["Our DFT code projects the states on free atoms' orbitals, made orthogonal by Löwdin's method, and our own script averages over energy, so counts and shares are approximate.", "A shell's centre is the mean energy of the middle 80% of its filled states, over all its element's atoms, and its marks are the means around their 10% and 90% points. Its count includes its share of the bonds, so a formally empty shell has one too.", "Energies are from the valence-band top, and states are counted down to −12 eV. A shell may have gaps between its marks, so its centre is a mean and needn't be a level. Weight in a distant band can pull a mark far out, and the centre too.", "The shares of the highest filled and the lowest empty state are means over any states that are degenerate with them. Those within 0.3 eV can differ, since a flatter band nearby can outweigh that state.", "The rest of the states lies in shells that aren't named, such as most elements' outer s, or in no orbital, as between the atoms."], "caution": "Some of these results are doubtful; see the notes after them.", "values": {"filled_shells": {"C 2p": {"electrons_per_atom": 2.7, "centre_eV": -5.25, "lower_mark_eV": -9.5, "upper_mark_eV": -1.4}, "H 1s": {"electrons_per_atom": 0.7, "centre_eV": -5.98, "lower_mark_eV": -10.4, "upper_mark_eV": -3.3}, "O 2p": {"electrons_per_atom": 4.5, "centre_eV": -4.15, "lower_mark_eV": -8.1, "upper_mark_eV": -1.1}, "N 2p": {"electrons_per_atom": 3.5, "centre_eV": -6.49, "lower_mark_eV": -10.5, "upper_mark_eV": -1.8}, "S 3p": {"electrons_per_atom": 4.0, "centre_eV": -2.59, "lower_mark_eV": -6.5, "upper_mark_eV": -0.2}}, "shares_within_0.3_eV_of_the_valence_band_top_percent": {"C 2p": 49, "S 3p": 37, "O 2p": 6, "N 2p": 4, "H 1s": 2, "the rest": 2}, "shares_within_0.3_eV_of_the_conduction_band_bottom_percent": {"C 2p": 75, "O 2p": 15, "N 2p": 6, "the rest": 3}, "shares_of_the_highest_filled_state_percent": {"C 2p": 85, "O 2p": 7, "N 2p": 4, "S 3p": 3, "the rest": 1}, "shares_of_the_lowest_empty_state_percent": {"C 2p": 73, "O 2p": 18, "N 2p": 5, "the rest": 3}}, "structure": {"cell": {"a": 7.465, "b": 7.887, "c": 12.569, "alpha": 86.8, "beta": 84.09, "gamma": 83.73}, "sites": [["C", "2i", 0.0805, 0.1999, 0.1027], ["C", "2i", 0.1148, 0.3425, 0.1562], ["C", "2i", 0.126, 0.1893, 0.9946], ["C", "2i", 0.1945, 0.4771, 0.1019], ["C", "2i", 0.1899, 0.9117, 0.6265], ["C", "2i", 0.2073, 0.3232, 0.9357], ["C", "2i", 0.2098, 0.6813, 0.2597], ["C", "2i", 0.2346, 0.6271, 0.1527], ["C", "2i", 0.2323, 0.0162, 0.5248], ["C", "2i", 0.2429, 0.4687, 0.9892], ["C", "2i", 0.2521, 0.3158, 0.8242], ["C", "2i", 0.2834, 0.8392, 0.2577], ["C", "2i", 0.2947, 0.4932, 0.4428], ["C", "2i", 0.2976, 0.9599, 0.3402], ["C", "2i", 0.32, 0.7548, 0.0913], ["C", "2i", 0.3257, 0.6008, 0.9275], ["C", "2i", 0.3315, 0.4458, 0.7662], ["C", "2i", 0.3649, 0.7553, 0.977], ["C", "2i", 0.3704, 0.5874, 0.8183], ["H", "2i", 0.0176, 0.0978, 0.1484], ["H", "2i", 0.0785, 0.3482, 0.2414], ["H", "2i", 0.0609, 0.8585, 0.6265], ["H", "2i", 0.1028, 0.0787, 0.9527], ["H", "2i", 0.1284, 0.1225, 0.5128], ["H", "2i", 0.183, 0.9908, 0.6955], ["H", "2i", 0.2233, 0.2039, 0.7851], ["H", "2i", 0.2374, 0.4308, 0.5161], ["H", "2i", 0.2959, 0.8071, 0.6359], ["H", "2i", 0.3628, 0.0677, 0.5224], ["H", "2i", 0.3678, 0.5974, 0.4629], ["H", "2i", 0.3659, 0.4375, 0.6807], ["H", "2i", 0.3815, 0.3991, 0.3956], ["H", "2i", 0.416, 0.9834, 0.1307], ["H", "2i", 0.4375, 0.6899, 0.7755], ["O", "2i", 0.2384, 0.9014, 0.4382], ["O", "2i", 0.356, 0.0977, 0.3216], ["O", "2i", 0.4262, 0.8772, 0.9246], ["N", "2i", 0.3486, 0.8792, 0.1556], ["S", "2i", 0.103, 0.5763, 0.3714]], "relaxed_in": "r²SCAN+rVV10", "starting_structure": "a measured one from the Crystallography Open Database"}, "ground_state": {"method": "r²SCAN+rVV10", "program": "our DFT code", "energy_above_hull_meV_per_atom": 182, "magnetic_order": "none"}, "notes_on_the_results": {"notes": ["What a shell has below the lowest energy that is counted, as in the 2s bands of N, O and F, is left out, so its count can be short. That limit may run through a band here, so the marks and centres of H 1s and N 2p may depend on it.", "The remaining notes are on the crystal's structure and ground state.", "In our tests on crystals of molecules, so narrow a gap in r²SCAN+rVV10 was typically 25 to 40% narrower than HSE06's, which may itself be too narrow."]}, "run_times": {"this_property": ["Our DFT code, r²SCAN+rVV10 single point with density of states (78 atoms, 48 k-points, 280-point k-mesh for the density of states): 7.1 min on 16 vCPUs (Intel Xeon)."]}}